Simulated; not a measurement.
{"formula": "TeO1.25S0.75", "space_group": "P4_12_12", "property": "random alloy", "of": {"alloy": "Te(O1-xSx)2", "x": 0.375}, "method": {"name": "r²SCAN on a special quasirandom cell of 120 atoms, at 0 K and without the entropy of mixing; the gap is HSE06's without spin–orbit coupling, self-consistent on one k-point, plus what a dense mesh adds in the end members, and with degenerate band edges averaged", "program": "The DFT code, and icet 4.0 for the arrangement", "known_error": "In our tests on 150 semiconductors to which it gave 1 to 4 eV, HSE06 missed the measured gap by 0.3 eV on average, and was up to about 1 eV too narrow in ionic ones."}, "notes": ["Coordinates of k are in the reciprocal axes of the conventional cell."], "caution": "Some of these results are doubtful; see the notes after them.", "structure": {"cell": {"a": 5.445, "c": 8.45}, "sites": [["Te", "4a", 0.0481, 0.0481, 0], [{"O": 0.625, "S": 0.375}, "8b", 0.1361, 0.2797, 0.1774]], "relaxed_in": "r²SCAN", "starting_structure": "one between the relaxed TeO2 and TeS2, both begun in the structure of TeO2, which is a measured one from the Crystallography Open Database"}, "values": {"band_gap_eV": 2.28, "band_gap_with_spin_orbit_eV": null, "gap_type": null, "bowing_at_this_x_eV": null, "end_members_gaps_in_this_structure_eV": {"TeO2": 4.16, "TeS2": 1.73}, "mixing_energy_meV_per_atom": 76.6, "interaction_parameter_eV_per_shared_site": 0.49, "formation_energy_eV_per_atom": -0.524, "density_g_per_cm3": 4.58, "volume_Å3_per_atom": 20.76, "volume_above_vegards_law_percent": 8.6, "mean_lengths_of_the_given_structures_bonds_Å": {"Te–O": 1.9, "Te–S": 2.37}}, "ground_state": {"method": "r²SCAN", "program": "dft", "energy_above_hull_meV_per_atom": 199}, "notes_on_the_results": {"notes": ["The cell didn't keep the structure that is given, since its atoms moved up to 1.7 Å from their sites and it was strained by 5%, so its values are those of a distorted form.", "The valence top has only 13% of its weight near k = (0.24, 0.24, 0) and the conduction bottom has only 12% of its weight near k = (0.49, 0.11, 0), unlike an end member's, so the gap counts as neither direct nor indirect. It may be narrower in a larger cell.", "The gap with spin–orbit coupling has no value, since the conduction bottom's levels lie 0.12 eV apart in this cell, and the coupling moves them differently. Taken as it stands, the coupling's change of −0.11 eV would give 2.17 eV.", "The bowing has no value, since a band edge is unlike the end members'. Taken as they stand, the gaps would give 5.94 eV.", "That figure is of the gap from near k = (0.24, 0.24, 0) to near k = (0.49, 0.11, 0), which is 4.60 eV in TeO2 and 2.12 in TeS2.", "By a learned potential, TeS2 would distort in this structure and gain 35 meV per atom. Its energy and volume leave that out, while the alloy's cell was free to distort, so the mixing energy may be too low, and the departure from Vegard's law may be the distortion's.", "Among measured and predicted phases the hull is of Te2SO7 (Pmn2_1), Te and S, and lies 122 meV per atom below the end members in this structure, from which the mixing energy is taken.", "The distances are means over each shared site's nearest atom in the structure that is given, and leave out any bond that the cell has formed since.", "The structure is the supercell's average, in TeO2's symmetry, and the atoms lie up to 1.66 Å from its sites. A learned potential took the relaxation's first steps, and DFT finished it.", "The formation energy is relative to trigonal Te, O₂ molecules and orthorhombic S₈."]}, "run_times": {"this_property": ["r²SCAN single point, 3 runs (12 atoms): from 3 s (36 k-points) to 8 s (216 k-points) on 4 vCPUs (AMD EPYC), summing to 18 s.", "r²SCAN relaxation (12 atoms, 75 k-points, 7 steps): 8 s on 4 vCPUs (AMD EPYC).", "r²SCAN single point with band energies, 3 runs (12 atoms, 75 k-points): from 6 s (bands at 13 k-points) to 10 s (bands at 60 k-points) on 4 vCPUs (AMD EPYC), summing to 25 s.", "r²SCAN+SOC single point with band energies (12 atoms, 36 k-points, bands at 14 k-points): 6 s on 16 vCPUs (AMD EPYC).", "The learned potential PET-MAD, first guess at the structure, which DFT may not use (12 atoms): 31 s on 4 vCPUs (AMD EPYC).", "r²SCAN single point, 5 runs (12 atoms): from 10 s (36 k-points, spin-polarised) to 53 s (80 k-points) on 4 vCPUs, summing to 1.9 min.", "r²SCAN relaxation, 3 runs (12 atoms, 36 k-points): from 11 s (2 steps) to 35 s (8 steps) on 4 vCPUs (Intel Xeon), summing to 69 s.", "r²SCAN relaxation (120 atoms, 2×2×2 k-mesh, 11 steps): 2.5 min on 16 vCPUs (AMD EPYC).", "r²SCAN single point with band energies, 5 runs (12 atoms): from 8 s (10 k-points, bands at 5 k-points) to 28 s (36 k-points, bands at 33 k-points) on 4 vCPUs (Intel Xeon), summing to 1.7 min.", "r²SCAN single point with band energies (120 atoms, 1 k-point, bands at 13 k-points): 3.5 min on 16 vCPUs (Intel Xeon).", "The learned potential PET-MAD, relaxations of the shaken end members, with the choice of their supercell (120 atoms): 7.2 min on 4 vCPUs (AMD EPYC).", "HSE06 single point with band energies, 4 runs (12 atoms, bands at 5 k-points): from 16 s (10 k-points) to 56 s (75 k-points) on 16 vCPUs, summing to 2.1 min.", "icet and the learned potential PET-MAD, search for a special quasirandom structure, and its relaxation to start DFT from (120 atoms): 8.1 min on 4 vCPUs (AMD EPYC).", "r²SCAN+SOC single point with band energies, 2 runs (12 atoms, 10 k-points, bands at 5 k-points): 21 to 38 s each on 4 vCPUs (Intel Xeon).", "r²SCAN+SOC single point with band energies (120 atoms, 1 k-point, bands at 2 k-points): 3.5 min on 16 vCPUs (Intel Xeon).", "HSE06 single point with unfolded bands (120 atoms, 1 k-point, bands at 5 k-points): 36 min on 32 vCPUs (AMD EPYC).", "Together these used 24 vCPU-hours.", "Of these, the runs added for a random alloy's supercell (methods run: r²SCAN, a learned potential, HSE06, r²SCAN+SOC) used 24 vCPU-hours.", "A calculation may also rest on runs that weren't added for it.", "Its runs, timed or not, include those on its pure end members."]}}